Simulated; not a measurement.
{"formula": "WFeRhIr", "space_group": "I-4m2", "property": "Bader charges", "method": {"name": "r²SCAN, with Bader's analysis of the density", "program": "our DFT code", "known_error": "In our tests on over 100 crystals, our DFT code's and VASP's mean charges of an element differed by 0.01 e in the median, and by about 0.3 e at most, in perchlorates, where our DFT code's match a calculation with all the electrons."}, "notes": ["A Bader charge is not an oxidation state: in a salt it's usually smaller, and in an alloy it also counts how the atoms share the space.", "Our own script averages the atoms' charges, and gives any maximum of the density on a bond between two like atoms of a non-metal or metalloid to those atoms.", "Electrons between the atoms, as in an electride, count as an atom's unless the density has a maximum there.", "The values leave out spin–orbit coupling.", "The remaining notes are on the crystal's structure and ground state.", "r²SCAN puts the magnetic metals Cr, Fe and Co too low in energy beside many of their compounds, so one that has been made can seem unstable, most of all where that element is among its competing phases.", "r²SCAN can give a metal moments that are too large, or that the real one lacks, and can choose the wrong order."], "structure": {"cell": {"a": 3.869, "c": 7.442}, "sites": [["W", "2a", 0, 0, 0], ["Fe", "2b", 0, 0, 0.5], ["Rh", "2c", 0, 0.5, 0.25], ["Ir", "2d", 0, 0.5, 0.75]], "relaxed_in": "r²SCAN", "starting_structure": "a calculated one from the Alexandria database"}, "values": {"mean_charges_e": {"W": 1.01, "Fe": 0.5, "Rh": -0.54, "Ir": -0.97}, "mean_basin_volumes_Å3": {"W": 13.3, "Fe": 10.2, "Rh": 14.8, "Ir": 17.4}}, "ground_state": {"method": "r²SCAN", "program": "our DFT code", "energy_above_hull_meV_per_atom": 47, "magnetic_order": "ferromagnetic"}, "run_times": {"this_property": ["Our DFT code, r²SCAN single point with Bader charges (4 atoms, 3,888 k-points, spin-polarised): 2.1 min on 4 vCPUs (AMD EPYC)."]}}